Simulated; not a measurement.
{"step": "Al(C2H5)2F* → Al(C2H5)2* + F*", "face": "Al₃Ti(110)", "about": "Part of a network of reactions for the thermal atomic layer deposition of Al3Ti on itself. The slab was cut from the crystal at rev-vdW-DF2's lattice (a = 3.833, c = 8.610 Å), and is 8.1 Å thick, with its lowest 57% of atoms held and Al outermost. In rev-vdW-DF2 it had the lowest surface energy of 23 endings of 9 low-index faces that aren't polar, each in its smallest cell, at chemical potentials midway between those of the film's equilibria with its two neighbouring solids. In rev-vdW-DF2's tests of this slab with Cl, CO and an adatom, a finer k-mesh than the energies' moved an energy of adsorption by up to 0.03 eV (1.9%), a wider cell (where the site was the same) by 0.007 eV (0.5%), and more held layers by 0.07 eV (4.5%), where the percentages are of those energies' mean size.", "method": "Plane-wave PAW DFT in our DFT code. rev-vdW-DF2 made the structures and vibrations, from starts that learned potentials proposed, and r²SCAN+rVV10, optB88-vdW and RPBE are single points on those structures. optB88-vdW is close kin to rev-vdW-DF2, so their agreement shows little, and RPBE has no dispersion, so it binds large fragments too weakly. A star marks what is adsorbed. Each fragment is alone in its cell on a clean face, where a film that grows is crowded and rough. Energies are electronic, with no zero-point energy unless they say so. The slab is Al66Ti18, with its lowest 48 atoms held, in a cell of 1.40 nm² by 25 Å, with a dipole correction. Its k-mesh is 2×2 shifted for structures and 3×3 shifted for energies, which are extrapolated from a Gaussian smearing of 0.2 eV. Each energy had a search for lower electronic states. rev-vdW-DF2's also tested for a magnet, and the other methods have spin only where it found one. Wavenumbers are with the slab held still, so by the reduced mass the stretch of a bond to one of its atoms is too low, by up to about half where that atom is much the lighter. Reactants and products are each at their lowest found, and apart, from runs that aren't among those timed here. Free molecules and solids were relaxed in rev-vdW-DF2 too, in cells and meshes of their own, and each method has one cutoff for them and the slab. Atoms count as bonded within 1.22 times the sum of their covalent radii plus 0.1 Å, and hollows of different stacking aren't told apart.", "search": "The learned potential PET-MAD began 18 scans and 40 guesses with the bonds half made, and refined the lowest, which it also tried at 24 other places. Another learned potential climbed from 32 copies of the lowest tops. DFT tried 4 of the lowest paths, and a lower one may exist. Moves between sites and conformers are taken to be faster than the step. One calculator jumped between all these structures, which is the likely cause of any warning on its trajectory's energy.", "known_errors": ["Against 15 barriers of small molecules on Ru, Rh, Ir and NiAl, derived from measurements (three are those of functionals that match molecular beams, one of them RPBE), the mean absolute error was 0.41 eV (46% of the mean size) in rev-vdW-DF2, 0.50 (55%) in r²SCAN+rVV10, 0.35 (39%) in optB88-vdW and 0.16 (18%) in RPBE. On average rev-vdW-DF2 put the 7 from the gas 0.56 eV (77%) too low, the 5 splittings on the surface 0.29 eV (31%) too low and the 3 recombinations 0.28 eV (22%) too high. In rev-vdW-DF2, 29 differences between them of over 0.2 eV (0.87 on average) were 58% off, and 86% had the right sign. So rev-vdW-DF2 missed our pass mark (0.2 eV and 25%, with differences under 50% off and 85% right in sign). RPBE met it. Trends between faces are barely tested. No measured case had a halogen, a precursor or a large ligand, or was on Mo or a silicide.", "In all 26 whole reactions that were checked against tabulated enthalpies (of metal halides, carbonyls and RuO₄), all four methods put the way from the gaseous precursor to the film too far uphill, by a mean 1.6 to 1.9 eV a molecule (47% to 57% of the mean size). Their spread doesn't show this error, and how it's shared among the steps is unknown.", "A random 162 steps were searched again on PET-MAD alone, about three times as hard and from another seed. In rev-vdW-DF2 its top was over 0.1 eV lower (about 14% of a typical barrier) in 24, and that much higher in 11. Only 10 of the lower ones were converged saddles that lead to the products, and those were at most 0.5 eV lower.", "As a test of the program alone, VASP made r²SCAN+rVV10 single points on the same structures for 1099 steps of smaller fragments without spin. Its barriers differed from our DFT code's by a mean 0.004 eV (0.6% of their mean size), and by at most 0.03."], "outcome": "The top is a saddle that was converged on DFT's forces, with a negative curvature along its mode. DFT relaxations from its two sides gave the structures before and after it. Those could stop at 0.05 eV/Å, so either may be a shelf and no true minimum.", "top_above_the_reactants_eV": {"r²SCAN+rVV10": 0.59, "optB88-vdW": 0.54, "RPBE": 0.45}, "top_above_the_free_molecule_eV": {"r²SCAN+rVV10": -0.95, "optB88-vdW": -0.89, "RPBE": 0.03, "signs": "too near zero to tell"}, "reaction_energy_eV": {"rev-vdW-DF2": 0.27, "r²SCAN+rVV10": 0.29, "optB88-vdW": 0.3, "RPBE": 0.19, "range": "0.11 eV, 42% of their mean size (0.03 eV without RPBE)", "signs": "agree"}, "rates": {"about": "By transition-state theory, at kT/h over the highest in free energy of the top and the two sides, with no tunnelling, diffusion or count of equivalent paths. Where two fragments meet, a constant is per site, and is to be multiplied by both coverages. The adsorbate's atoms vibrate harmonically on a rigid slab, with imaginary modes and those under 50 cm⁻¹ raised to that, which understates the entropy of what is loosely bound.", "°C": [200, 300, 400], "forward": {"rev-vdW-DF2_zero_point_change_to_the_top_eV": -0.02, "rev-vdW-DF2_prefactor_over_the_top_at_300_°C_per_s": "6.2e+12", "log10_rate_constant_per_s": {"rev-vdW-DF2": [7.4, 8.4, 9.0], "r²SCAN+rVV10": [6.6, 7.7, 8.5], "optB88-vdW": [7.2, 8.2, 8.9], "RPBE": [8.2, 9.0, 9.6], "range": [1.6, 1.3, 1.1], "range_without_RPBE": [0.8, 0.7, 0.5]}}, "backward": {"rev-vdW-DF2_zero_point_change_to_the_top_eV": -0.01, "rev-vdW-DF2_prefactor_over_the_top_at_300_°C_per_s": "2.9e+12", "log10_rate_constant_per_s": {"rev-vdW-DF2": [9.9, 10.3, 10.6], "r²SCAN+rVV10": [9.3, 9.9, 10.3], "optB88-vdW": [10.0, 10.4, 10.7], "RPBE": [9.8, 10.3, 10.6], "range": [0.7, 0.5, 0.4], "range_without_RPBE": [0.7, 0.5, 0.4]}}, "from_the_gas": {"about": "Of an ideal gas that is trapped at every collision, and then either leaves or takes this step, on 15 sites a nm².", "collisions_per_site_and_s_at_10_Pa": [7900.0, 7200.0, 6600.0], "log10_chance_per_collision": {"rev-vdW-DF2": [0.0, 0.0, 0.0], "r²SCAN+rVV10": [0.0, 0.0, 0.0], "optB88-vdW": [0.0, 0.0, 0.0], "RPBE": [-6.0, -5.8, -5.6], "range": [6.0, 5.8, 5.6], "range_without_RPBE": [0.0, 0.0, 0.0]}}}, "in_rev-vdW-DF2": {"apart": {"Al(C2H5)2F*": "Al to 2 Al and 1 Ti; F to 1 Al", "Al(C2H5)2*": "Al to 4 Al and 1 Ti", "F*": "F to 2 Al"}, "along_the_path": {"before": {"parting_Al1–F16_Å": 1.89, "bonded": "Al to 2 Al and 1 Ti; F to 1 Al"}, "top": {"eV_against_the_top_on_the_structures_mesh": 0.0, "parting_Al1–F16_Å": 3.31, "bonded": "Al to 4 Al and 1 Ti; F to 1 Al"}, "after": {"eV_against_the_top_on_the_structures_mesh": -0.17, "parting_Al1–F16_Å": 3.69, "bonded": "Al to 4 Al and 1 Ti; F to 2 Al"}}, "at_the_top": {"bonds_to_the_slab_Å": {"Al1–Al(s)": [2.9, 3.04, 3.05, 3.14], "Al1–Ti(s)": [2.91], "F16–Al(s)": [1.75]}, "own_bonds_Å": {"Al1–C2": 2.01, "C2–C5": 1.54, "Al1–C9": 2.01, "C9–C12": 1.54}, "bader_charge_e": -0.95, "bader_charges_e": {"Al1": 1.45, "C2": -0.65, "C5": 0.03, "C9": -0.65, "C12": 0.02, "F16": -0.93}, "work_function_eV": {"clean": 4.3, "with_it": 4.48}, "d_band_centre_of_the_bonded_atoms_when_clean_eV": 1.23, "largest_move_of_a_slab_atom_Å": 0.13, "wavenumbers_cm-1": "108i 38 42 59 80 92 116 123 125 136 154 173 215 256 304 485 500 540 585 621 881 900 924 932 966 971 1152 1155 1201 1214 1355 1364 1381 1388 1428 1441 1451 1453 2874 2876 2897 2913 2915 2936 2941 2962 2989 2994", "structure_Å": "Al1 0.00 0.00 1.64; C2 1.64 -0.38 2.74; H3 2.54 -0.43 2.09; H4 1.52 -1.39 3.16; C5 1.89 0.62 3.89; H6 2.03 1.64 3.51; H7 1.05 0.64 4.60; H8 2.80 0.36 4.46; C9 -1.55 0.53 2.81; H10 -1.51 -0.20 3.64; H11 -2.52 0.34 2.32; C12 -1.51 1.96 3.37; H13 -0.57 2.17 3.90; H14 -1.59 2.72 2.58; H15 -2.34 2.15 4.07; F16 -2.39 -2.29 1.65; Ti(s) -0.17 -0.13 -1.27; Al(s) 1.21 2.05 -0.02; Al(s) -1.54 -2.28 0.12; Al(s) -1.56 2.00 -0.04; Al(s) 1.19 -2.27 -0.02"}}, "notes": ["No barrier was sought between the gas and its adsorbed state."], "run_times": ["a search for a fragment's poses with the learned potential PET-MAD (100 atoms): 1,298 s on 16 vCPUs (Intel Xeon).", "a search for a step's saddles with the learned potential PET-MAD (100 atoms): 1,914 s on 16 vCPUs (AMD EPYC).", "rev-vdW-DF2 search for a saddle and its ends in our DFT code, with the learned potential PET-MAD choosing the steps, 2 runs (100 atoms): 338 to 525 s each on 16 vCPUs (AMD EPYC).", "rev-vdW-DF2 relaxation of a slab in our DFT code (84 atoms): 22 s on 16 vCPUs (AMD EPYC).", "rev-vdW-DF2 single point on a slab in our DFT code, with a search for lower electronic states, 3 runs (84 to 100 atoms): 16 to 228 s each on 16 vCPUs (AMD EPYC).", "r²SCAN+rVV10 single point on a slab in our DFT code, with a search for lower electronic states, 2 runs (84 to 100 atoms): 87 to 391 s each on 16 vCPUs (AMD EPYC, Intel Xeon).", "optB88-vdW single point on a slab in our DFT code, with a search for lower electronic states, 2 runs (84 to 100 atoms): 23 to 65 s each on 16 vCPUs (AMD EPYC, Intel Xeon).", "RPBE single point on a slab in our DFT code, with a search for lower electronic states, 2 runs (84 to 100 atoms): 21 to 28 s each on 16 vCPUs (AMD EPYC).", "searches for saddles and their ends with a learned potential, and not DFT (100 atoms): 21 s on one shared H100.", "rev-vdW-DF2 force constants of an adsorbate by finite differences in our DFT code, 3 runs (100 atoms): 596 to 788 s each on 16 vCPUs (Intel Xeon)."]}